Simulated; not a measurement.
{"formula": "Sc3NiGa3Sn2", "space_group": "P-62m", "property": "Bader charges", "method": {"name": "r²SCAN, with Bader's analysis of the density", "program": "our DFT code", "known_error": "In our tests on over 100 crystals, our DFT code's and VASP's mean charges of an element differed by 0.01 e in the median, and by about 0.3 e at most, in perchlorates, where our DFT code's match a calculation with all the electrons."}, "notes": ["A Bader charge is not an oxidation state: in a salt it's usually smaller, and in an alloy it also counts how the atoms share the space.", "Our own script averages the atoms' charges, and gives any maximum of the density on a bond between two like atoms of a non-metal or metalloid to those atoms.", "Electrons between the atoms, as in an electride, count as an atom's unless the density has a maximum there.", "The values leave out spin–orbit coupling."], "values": {"mean_charges_e": {"Sc": 1.48, "Ni": -0.95, "Ga": -0.28, "Sn": -1.34}, "mean_basin_volumes_Å3": {"Sc": 12.3, "Ni": 16.5, "Ga": 18.8, "Sn": 31.0}}, "structure": {"cell": {"a": 7.015, "c": 4.033}, "sites": [["Sc", "3f", 0.3718, 0, 0], ["Ni", "1a", 0, 0, 0], ["Ga", "3g", 0.7772, 0, 0.5], ["Sn", "2d", "1/3", "2/3", 0.5]], "relaxed_in": "r²SCAN", "starting_structure": "a calculated one from the Alexandria database"}, "ground_state": {"method": "r²SCAN", "program": "our DFT code", "energy_above_hull_meV_per_atom": 79, "magnetic_order": "none"}, "run_times": {"this_property": ["Our DFT code, r²SCAN single point with Bader charges (9 atoms, 588 k-points): 55 s on 4 vCPUs (Intel Xeon)."]}}